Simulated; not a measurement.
{"formula": "CaCo2Cl6", "space_group": "C2/m", "property": "one free layer's structure and bands, and the energy to peel it off the crystal", "method": {"name": "r²SCAN+U+rVV10 (U = 2.3 eV on Co), with HSE06 for the gap that is marked so", "program": "dft", "known_error": "Layers with moments or a Hubbard U are all but untested against measurement, and in our tests of r²SCAN+rVV10 on others its exfoliation energies lay within the wide scatter of measurements for three crystals and 35% under the one measurement for a fourth, the gaps of 11 monolayers were on average a fifth narrower than tunnelling spectra give on a substrate (which itself narrows them), and the ionisation energies of three dichalcogenides were within 0.15 eV of the usual values on a substrate, so that with the narrow gaps their affinities came out 0.4 to 0.6 eV too large, while wide-gap BN's ionisation energy was 1.5 eV too small. Those tests were all without HSE06."}, "notes": ["The gap is called direct or indirect in the zone of the layer's magnetic cell.", "Here k is in the reciprocal vectors of the layer's cell.", "The layer's gap and levels depend on the Hubbard U, and on the program: in our tests on three such layers, two programs' gaps differed by 0.03 to 0.5 eV.", "The layer's values leave out spin–orbit coupling.", "The free layer keeps the order of spins that it has within the crystal, and no other was tried.", "The layer was relaxed with about 14 Å of vacuum between its images, keeping its symmetry, and wasn't tested for distortions or unstable vibrations. Its cell is converged to about 0.3% by its stress, with any steps made between relaxations in fixed cells.", "The space group and the ground state are the bulk crystal's, as are the sizes of the errors in the later notes, though their warnings about the method hold for the layer too.", "The remaining notes are on the crystal's structure and ground state.", "In our tests on five chlorides and bromides, the gap in r²SCAN with a U was up to 1.5 eV too narrow.", "r²SCAN+U+rVV10 can choose the wrong magnetic order, or give one to a crystal that really has none."], "caution": "Some of these results are doubtful; see the notes after them.", "structure": {"free_layer": {"layer_group_in_its_standard_setting": "c2/m11", "cell": {"a": 6.507, "b": 7.689, "gamma": 107.15}, "columns": ["element", "x", "y", "height_Å", "moment_within_its_sphere_μB"], "atoms": [["Ca", 0.0, 0.0, 0.0, 0.0], ["Ca", 0.0, 0.5, 0.0, 0.0], ["Co", 0.5314, 0.133, -2.786, 2.58], ["Co", 0.5314, 0.633, -2.786, -2.58], ["Co", 0.4686, 0.367, 2.786, -2.58], ["Co", 0.4686, 0.867, 2.786, 2.58], ["Cl", 0.6297, 0.4075, -3.883, 0.0], ["Cl", 0.6297, 0.9075, -3.883, 0.0], ["Cl", 0.1746, 0.0439, -2.452, 0.05], ["Cl", 0.1746, 0.5439, -2.452, -0.05], ["Cl", 0.7134, 0.1784, -0.746, 0.03], ["Cl", 0.7134, 0.6784, -0.746, -0.03], ["Cl", 0.2866, 0.3216, 0.746, -0.03], ["Cl", 0.2866, 0.8216, 0.746, 0.03], ["Cl", 0.8254, 0.4561, 2.452, -0.05], ["Cl", 0.8254, 0.9561, 2.452, 0.05], ["Cl", 0.3703, 0.0925, 3.883, 0.0], ["Cl", 0.3703, 0.5925, 3.883, 0.0]], "relaxed_in": "r²SCAN+U+rVV10 (U = 2.3 eV on Co)"}, "bulk_crystal": {"cell": {"a": 12.352, "b": 3.859, "c": 9.896, "beta": 93.02}, "sites": [["Ca", "2a", 0, 0, 0], ["Co", "4i", 0.2799, 0, 0.287], ["Cl", "4i", 0.0996, 0, 0.247], ["Cl", "4i", 0.1618, 0, 0.6056], ["Cl", "4i", 0.3605, 0, 0.0784]], "relaxed_in": "r²SCAN+U+rVV10 (U = 2.3 eV on Co)", "starting_structure": "a calculated one from the Alexandria database"}}, "values": {"exfoliation_energy_meV_per_Å2": 11.3, "exfoliation_energy_meV_per_atom": 30, "exfoliation_energy_from_a_better_stacking_meV_per_Å2": 12.9, "layer_band_gap_eV": 3.48, "layer_gap_is_direct": null, "layer_least_direct_gap_eV": 3.52, "layer_least_direct_gap_at": "k = (0.5, 0)", "layer_band_gap_hse06_eV": 4.55, "layer_ionisation_energy_eV": 7.83, "layer_electron_affinity_eV": 4.35, "layer_magnetic_order": "antiferromagnetic", "layer_thickness_between_outermost_nuclei_Å": 7.77, "layer_strain_when_freed_percent": {"least": -0.4, "greatest": 0.7}, "layer_spacing_in_the_crystal_Å": 9.88, "shortest_contact_between_layers_Å": 3.54}, "ground_state": {"method": "r²SCAN+U+rVV10", "program": "dft", "energy_above_hull_meV_per_atom": 90, "magnetic_order": "antiferromagnetic"}, "notes_on_the_results": {"notes": ["By an estimate from runs of rigid layers, the crystal would gain 1.7 meV/Å² by sliding its layers to another stacking.", "The layer's gap comes out indirect, with its valence top at k = (0.5, 0) and its conduction bottom at k = (0, 0.5), but by under 0.1 eV, too little for the method to settle.", "In HSE06, by the DFT code, at the same positions and without spin–orbit coupling, the layer's gap is 4.55 eV. The crystal's gap in HSE06 is 4.49 eV.", "The cell given is the layer's magnetic one, with 2 times the area of its chemical cell.", "Its electrons with a Hubbard U keep the orbitals that they fill in the crystal.", "The shortest contact between the crystal's layers is Co–Cl, which may be partly a chemical bond, unlike those in the van der Waals crystals of our tests."]}, "run_times": {"this_property": ["r²SCAN+U+rVV10 single point, 9 runs (18 atoms, spin-polarised): from 10 s (36 k-points) to 30 s (12 k-points, cell with vacuum) on 16 vCPUs, summing to 3.0 min.", "r²SCAN+U+rVV10 relaxation in a fixed cell, 5 runs (18 atoms, 12 k-points, spin-polarised, cell with vacuum): from 33 s (4 steps) to 47 s (5 steps) on 16 vCPUs (Intel Xeon), summing to 3.2 min.", "r²SCAN+U+rVV10 single point with band energies, 3 runs (18 atoms, 12 k-points, spin-polarised, cell with vacuum): from 1.7 min (bands at 30 k-points) to 2.4 min (bands at 63 k-points) on 16 vCPUs (Intel Xeon), summing to 6.0 min.", "HSE06 single point with band energies (18 atoms, 6 k-points, bands at 4 k-points, spin-polarised, cell with vacuum): 64 s on 32 vCPUs (Intel Xeon).", "HSE06 single point with band energies (18 atoms, 12 k-points, bands at 5 k-points, spin-polarised): 49 s on 16 vCPUs (Intel Xeon).", "Together these used 4.0 vCPU-hours."]}}